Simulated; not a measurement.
{"formula": "Ga4SnSb2Te", "space_group": "I-42m", "property": "vacancy", "of": {"defect": "Sn vacancy", "ends_as": "Ga on Sn's site beside a vacancy of Ga", "charge": 0}, "method": {"name": "r²SCAN+rVV10 supercell, relaxed in a fixed cell", "program": "dft", "known_error": "In 25 pure metals the vacancy's energy was 0.3 eV from the measured one on average and up to 1.1 eV off, and five vacancies other than O's in compounds with a gap were 0.2 to 1.1 eV too low; no alloy or metallic compound was checked, and of magnetic compounds only two oxides, whose O vacancies were 0.3 and 0.9 eV too high."}, "notes": ["It is in a supercell of 64 atoms that repeats every 12.3 Å.", "This functional tends to spread holes that may really be localised, with a distortion and a deep level, and no starting structure was made to localise a single one.", "Only the neutral defect was calculated, though in a crystal with a gap a charged one may cost less.", "The values leave out spin–orbit coupling.", "The remaining notes are on the crystal's structure and ground state.", "The ground state's two gaps alone don't show whether spin–orbit coupling has inverted the bands.", "Without spin–orbit coupling, a narrow gap in r²SCAN+rVV10 of a compound of Sb, Te, Hg or Tl can be too wide as well as too narrow.", "With spin–orbit coupling a gap in r²SCAN+rVV10 is usually too narrow, unless the bands are inverted, so it needn't be nearer the real one than the gap without."], "caution": "Some of these results are doubtful; see the notes after them.", "values": {"formation_energy_with_its_atom_put_in_its_element_eV": 1.74, "the_same_with_no_atom_moved_eV": 3.65, "element_as": "grey Sn (space group Fd-3m)", "change_of_net_moment_muB": 0.0}, "structure": {"cell": {"a": 6.131, "c": 12.32}, "sites": [["Ga", "8i", 0.2408, 0.2408, 0.1265], ["Sn", "2a", 0, 0, 0], ["Sb", "4d", 0, 0.5, 0.25], ["Te", "2b", 0, 0, 0.5]], "relaxed_in": "r²SCAN+rVV10", "starting_structure": "a calculated one from the Alexandria database"}, "ground_state": {"method": "r²SCAN+rVV10", "program": "dft", "energy_above_hull_meV_per_atom": 21, "magnetic_order": "none"}, "notes_on_the_results": {"notes": ["Relaxing moves the nearest atoms: 4 Ga by 0.03 to 2.26 Å inwards. That counts only the distance from the site, and the whole move is up to 2.94 Å. One Ga atom moves into the empty site and leaves its own, so the defect is an antisite beside a vacancy of Ga. The distances that shorten by 0.4 Å or more, to under 3.6 Å, are 1 Ga–Ga from 4.18 to 2.45 Å and 2 Ga–Ga from 4.29 to 2.45 Å.", "The crystal's gap in r²SCAN+rVV10 is 0.46 eV, and the vacancy leaves 2.0 holes in the valence band or near it. Electrons or holes crowd the band of so small a cell, and an estimate of that, 0.26 eV, has been taken off the energy. Even so, the vacancy's energy can lie 0.5 eV from a lone one's.", "A learned potential (PET-OMat) gave DFT its first guess. It also pushed the atoms around this vacancy to look for other minima, and the lowest that it reached in that way led DFT to the form that counts. Such a search can miss a still lower one. Also relaxed: the same site from its first guess, 0.84 eV higher (its largest move is Ga's 0.70 Å and its shortest new contact is Ga–Ga at 3.10 Å).", "The crystal lies above a mixture that has elemental Sn, so Sn's chemical potential in it may be above the element's, which would raise the energy by as much."]}, "run_times": {"this_property": ["The learned potential PET-OMat, relaxations of a supercell with a vacancy (63 atoms, 1 defect position): 25 s on 16 vCPUs (Intel Xeon).", "r²SCAN+rVV10 relaxation in a fixed cell, 4 runs (9 k-points): from 37 s (63 atoms, 6 steps) to 67 s (64 atoms, 5 steps) on 16 vCPUs (AMD EPYC), summing to 3.4 min.", "r²SCAN+rVV10 single point, 8 runs (63 atoms): from 26 s (9 k-points) to 97 s (3×3×3 k-mesh) on 16 vCPUs (AMD EPYC), summing to 7.1 min.", "r²SCAN+rVV10 single point, 2 runs (8 atoms): 13 s (72 k-points) and 20 s (6×6×6 k-mesh) on 4 vCPUs (AMD EPYC).", "Together these used 2.9 vCPU-hours.", "Its runs, timed or not, include those on the perfect crystal, but not any shared ones behind its element's energy."]}}